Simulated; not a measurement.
{"title": "Mg dissolved in hexagonal MoC", "series": ["Guests in hexagonal MoC, between the sites", "Guests in hexagonal MoC, on the Mo site", "Mg in conducting carbides, between the sites", "Mg in conducting carbides, on a metal's site"], "method": "Plane-wave PAW DFT in our DFT code, in a neutral periodic cell of the ideal crystal, of fixed size, at 0 K, with no zero-point energy or spin–orbit coupling. The learned potential PET-OMat-S 1.0 proposed starting structures, and gives none of the values. r²SCAN relaxed them with quicker settings: a 2×2×2 k-mesh, a smearing of 0.2 eV, coarser grids, larger cores for a host's late metals, and plane waves that fade out around 390 eV. r²SCAN's energies are single points at those structures, on a 6×6×6 mesh (interpolated from a coarser one) with that cutoff at 450 eV and a search for lower electronic and magnetic states, and are extrapolated from a smearing of 0.1 eV to none. PBEsol, RPBE and optB86b-vdW gave single points on the coarse mesh, with spin only where r²SCAN has moments and with those structures stretched to each one's own lattice, and take r²SCAN's correction for the mesh.", "definitions": "A solution energy is that of putting one guest atom in the crystal, and is positive where that costs energy. The guest comes from hexagonal close-packed Mg. A removed host atom goes to a reservoir at either of two limits. Each is where the host meets that pure element (body-centred cubic Mo; diamond) or, if that comes first, where the other element's vacancies cost nothing. Each method has its own limits, which are named as in r²SCAN. These are outer bounds, which ignore antisites, the host's other compounds and any that the guest would form. A relaxation volume is by how much the defect would swell the crystal at a fixed shape (which the bulk modulus also assumes), from the cell's pressure. The strain energy is roughly what that swelling would take off the solution energy, and hasn't been taken off. A route's highest saddle includes the making of any vacancy, and so is its activation energy in equilibrium, along its easiest direction. Routes and sites that aren't listed aren't compared, and may be lower.", "known_errors": "These solution energies haven't been checked against measurements. Interstitials' barriers in compounds haven't been checked against measurements. In compounds, activation energies were on average 51% off the measured ones, and 9 of 10 were too high. That misses our mark for the values. In tests, a final mesh 1.6 times as dense moved 9 solution energies by 0.03 eV on average (0.9% of their size, and 0.06 eV at most). Cells of twice the size moved 15 solution energies by 0.05 eV on average (1.4% of their size, and 0.19 eV at most). VASP in our DFT code's place moved 9 solution energies by 0.01 eV on average (0.3% of their size, and 0.03 eV at most).", "host": {"name": "hexagonal MoC", "structure": "WC type", "space_group": "P-6m2 (187)", "r²SCAN lattice constants, Å": [2.912, 2.912, 2.817], "r²SCAN bulk modulus, GPa": 365, "supercell": "128 sites, at least 11.27 Å from their images", "formation energy, eV per atom": {"r²SCAN": -0.21, "PBEsol": -0.23, "RPBE": -0.18, "optB86b-vdW": -0.23}, "r²SCAN mean Bader charges, e": {"Mo": 1.34, "C": -1.34}, "r²SCAN chemical potentials, in eV from the pure elements'": {"Mo-rich": {"Mo": 0.0, "C": -0.43}, "C-rich": {"Mo": -0.43, "C": 0.0}}}, "sites": {"on the Mo site": {"solution energy, eV": {"against pure Mo": {"r²SCAN": 3.52, "PBEsol": 3.72, "RPBE": 3.44, "optB86b-vdW": 3.51}, "Mo-rich": {"r²SCAN": 3.52, "PBEsol": 3.72, "RPBE": 3.44, "optB86b-vdW": 3.51}, "C-rich": {"r²SCAN": 3.09, "PBEsol": 3.27, "RPBE": 3.08, "optB86b-vdW": 3.06}}, "agreement": "r²SCAN, PBEsol, RPBE and optB86b-vdW put its value against pure Mo from 3.44 to 3.72 eV, a spread of 8% of r²SCAN's value.", "in r²SCAN": {"guest's nearest atoms' distances, Å": {"C": [2.3, 2.3, 2.3, 2.3, 2.3, 2.3], "Mo": [2.77, 2.78, 2.92, 2.92, 2.92, 2.92, 2.92, 2.92]}, "guest's Bader charge, e": 1.66, "guest's Bader volume, Å³": 4.6, "guest's moment, μB": 0.0, "relaxation volume, Å³": 1.6, "those distances in the perfect crystal, Å": {"C": [2.19, 2.19, 2.19, 2.19, 2.19, 2.19], "Mo": [2.82, 2.82]}, "guest's distance from the site, Å": 0.0, "largest move of a host atom, Å": 0.11, "strain energy of the fixed cell, eV": 0.0, "atoms around the guest (x y z from it, Å)": "C -1.54 -0.89 1.46; C 1.54 -0.89 1.46; C -1.54 -0.89 -1.46; C 1.54 -0.89 -1.46; C 0.00 1.78 1.46; C 0.00 1.78 -1.46; Mo 0.00 0.00 2.77; Mo 0.00 0.00 -2.78; Mo -2.92 -0.01 0.00; Mo 2.92 -0.01 0.00; Mo -1.47 -2.53 0.00; Mo 1.47 -2.53 0.00; Mo -1.46 2.54 0.00; Mo 1.46 2.54 0.00"}}, "added, as an interstitial": {"solution energy, eV": {"r²SCAN": 7.93, "PBEsol": 8.14, "RPBE": 8.04, "optB86b-vdW": 7.87}, "agreement": "r²SCAN, PBEsol, RPBE and optB86b-vdW put it from 7.87 to 8.14 eV, a spread of 3% of r²SCAN's value.", "in r²SCAN": {"form": "The guest lies off the sites, 1.68 Å from the nearest.", "guest's nearest atoms' distances, Å": {"C": [1.88, 1.88, 1.88], "Mo": [2.32, 2.32, 2.32, 2.32, 2.32, 2.33]}, "guest's Bader charge, e": 1.53, "guest's Bader volume, Å³": 3.4, "guest's moment, μB": 0.0, "relaxation volume, Å³": 14.8, "atoms around the guest (x y z from it, Å)": "C -1.63 0.94 0.00; C 1.63 0.94 0.00; C 0.00 -1.88 0.00; Mo -1.55 -0.90 -1.48; Mo 1.55 -0.90 -1.48; Mo 0.00 1.79 -1.48; Mo -1.55 -0.89 1.48; Mo 1.55 -0.90 1.48; Mo 0.00 1.79 1.48; C 0.00 -1.70 -2.83; C -1.47 0.85 -2.83; C 1.47 0.85 -2.83; C 0.00 -1.70 2.83; C -1.47 0.85 2.83; C 1.47 0.85 2.83; C -2.94 -1.70 0.00; C 2.94 -1.70 0.00; C 0.00 3.40 0.00", "strain energy of the fixed cell, eV": 0.19}}}, "compared": {"Mo-rich": {"lowest of these sites": {"r²SCAN": "Mo site", "PBEsol": "Mo site", "RPBE": "Mo site", "optB86b-vdW": "Mo site"}, "each route's highest saddle over the guest on its lowest site, eV": {"as an interstitial": {"r²SCAN": 6.19, "PBEsol": 5.69, "RPBE": 5.93, "optB86b-vdW": 5.84}, "by Mo vacancies": {"r²SCAN": 8.39, "PBEsol": 8.76, "RPBE": 7.94, "optB86b-vdW": 8.48}}, "lowest of these routes": {"r²SCAN": "as an interstitial", "PBEsol": "as an interstitial", "RPBE": "as an interstitial", "optB86b-vdW": "as an interstitial"}}, "C-rich": {"lowest of these sites": {"r²SCAN": "Mo site", "PBEsol": "Mo site", "RPBE": "Mo site", "optB86b-vdW": "Mo site"}, "each route's highest saddle over the guest on its lowest site, eV": {"as an interstitial": {"r²SCAN": 6.62, "PBEsol": 6.14, "RPBE": 6.29, "optB86b-vdW": 6.29}, "by Mo vacancies": {"r²SCAN": 7.96, "PBEsol": 8.31, "RPBE": 7.57, "optB86b-vdW": 8.03}}, "lowest of these routes": {"r²SCAN": "as an interstitial", "PBEsol": "as an interstitial", "RPBE": "as an interstitial", "optB86b-vdW": "as an interstitial"}}}, "run_times": ["r²SCAN relaxation of the perfect supercell, in our DFT code (128 atoms): 54 s on 16 vCPUs (AMD EPYC).", "r²SCAN single points at the full cutoff, on the fine mesh with a search for lower electronic states, and on the coarse mesh, in our DFT code (128 atoms): 450 s on 16 vCPUs (AMD EPYC).", "single points in PBEsol, RPBE, optB86b-vdW, in our DFT code (128 atoms): 96 s on 8 vCPUs (AMD EPYC).", "relaxations of a reference crystal or molecule in each functional, in our DFT code, 8 runs (1 to 8 atoms): 5 to 15 s each on 8 vCPUs (AMD EPYC).", "a search for single sites' forms with the learned potential PET-OMat-S 1.0, which only proposes structures (128 atoms): 52 s on 4 vCPUs (Intel Xeon).", "r²SCAN relaxations of one site, in our DFT code (128 atoms): 81 s on 8 vCPUs (AMD EPYC 9755).", "r²SCAN single points at the full cutoff, on the fine mesh with a search for lower electronic states, and on the coarse mesh, in our DFT code, 5 runs (128 to 129 atoms): 30 to 49 s each on one H100.", "single points in PBEsol, RPBE, optB86b-vdW, in our DFT code, 2 runs (128 to 129 atoms): 13 to 22 s each on one H100.", "a search for forms and paths with the learned potential PET-OMat-S 1.0, which only proposes structures (129 atoms): 3,387 s on 8 vCPUs (AMD EPYC).", "a stretch of the search for the lowest path, which is many r²SCAN relaxations and elastic bands, in our DFT code (129 atoms): 157 s on one H100."]}